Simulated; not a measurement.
{"material": "amorphous SiO₂/largely crystalline HfO₂ with an oxide layer of 50% Mo and 50% Pm", "family": "dipole layers between amorphous silica and largely crystalline hafnia", "design": {"dopant": "Mo", "codopant": "Pm", "share": 50}, "added_cations_1e14_per_cm2": {"Mo": 3.63, "Pm": 3.63}, "method": "Learned potentials made this structure. NEP89 quenched the two films, and PET-MAD relaxed them, and then, with every mass set to 25 u, melted the middle of the stack at 5000 K, held it at 3200 K for 4.5 ps, cooled it to 1400 K in 9 ps and then to 100 K, and relaxed it. r²SCAN in our DFT code at 500 eV (PAW, Γ point, dipole correction) then relaxed it for up to 12 steps, towards 0.12 eV/Å. Atoms tagged 0 stayed where the potentials put them, and those tagged 2 moved as one body. The undoped stacks' and crystalline oxides' values were calculated beforehand in our DFT code, with the same PAW files. A threshold shift is the vacuum step of a blank, which is the same stack with a layer of HfO₂, less this stack's. The learned potential is poor for open 4f shells, so it melted La in place of Pm, and only the DFT relaxation tells the two apart. There Pm is trivalent, with its 4f electrons held in the core, so their levels are left out of the gap.", "check_against_measurements": "This method missed its check: for six elements, differences between mean shifts were 0.32 V off, where 0.25 was allowed and predicting no change gives 0.44. That supports a large change's direction, and not its size. The other quantities are unchecked. No measured shift was compared for Mo. No measured shift was compared for Pm.", "limits": "There is no silicon channel, gate metal or fixed charge, and the layer was put at the interface by hand. The potentials have no explicit long-range electrostatics. PET-MAD's energies favour large dipoles more than r²SCAN's do, so it probably exaggerates differences between layers. The slab's free faces can set its gap. The melt's height is fixed by an assumed volume for each oxide, which the added thickness mostly repeats.", "note": "This is one small glass. Its step scatters from glass to glass by 0.6 to 1.2 V, depending on the layer, so only the mean of many is a prediction. A state's shares are as our DFT code divides it among the atoms, and another division would give other shares.", "caution": "Some of these results are doubtful; see the notes after them.", "zero_of_the_shifts": "The blank only adds HfO₂ to HfO₂, which should shift nothing, yet its vacuum step lies 0.26 ± 0.05 V from that of the stack with no layer, for an unknown cause. So the zero of these shifts is unsure by about that much, and those from the blank were mostly more negative than the measured ones.", "threshold_shift_of_all_cells_V": {"mean": -0.366, "standard_error": 0.074, "cells": 124, "mean_from_the_stack_with_no_layer": -0.095}, "r2SCAN": {"vacuum_step_hafnia_less_silica_eV": -1.724, "slab_gap_eV": 2.548, "highest_filled_state_shares": {"Si": 0.04, "O": 0.95, "Hf": 0.0, "Pm": 0.01, "Mo": 0.0}, "lowest_empty_state_shares": {"Si": 0.0, "O": 0.37, "Hf": 0.05, "Pm": 0.02, "Mo": 0.56}, "threshold_shift_V": 0.762, "largest_force_left_eV_per_angstrom": 0.082, "dopants": {"Mo": {"effective_coordination_number": 4.04, "oxygen_bond_angstrom": 1.786, "share_of_its_oxygens_on_Si": 0.06, "share_of_its_oxygens_on_Hf": 0.44}, "Pm": {"effective_coordination_number": 5.69, "oxygen_bond_angstrom": 2.366, "share_of_its_oxygens_on_Si": 0.35, "share_of_its_oxygens_on_Hf": 0.3}}, "Si_O_Si_bridges": 45, "oxygens_on_one_Si": 6, "O_O_bonds": 0}, "structure_from_the_learned_potentials": {"cell_angstrom": [10.5, 10.5, 30.0], "elements": "Si O Si O O Si Si O Si O O O O Si O Si O O O O Si O Si O O Si Si Si O O O O Si O O Si O O O Si O O O Si O Si O O O O O O O Si Si O O O O O O O Si Si Si O Si O O Si O O Hf Hf Hf Hf Hf O O O Hf Hf O Hf Hf O O O O O O Hf O O O O O O Hf Hf O Hf O O O O O O Hf O O O Hf O Hf O Hf Hf O O O O O Hf O Hf O O O O O Hf Hf O Hf Hf O O O O O O O O Pm Mo Pm O O Mo Mo Pm O O O O O O O O O O O Pm O O Mo O O O", "tags": "11110010100100000000010111100001010100101010001010110011000111111111001122212222211122112112121211111212111212122212112122121212122112212111212211111111111111111111111111", "positions_angstrom": [[7.064, 4.732, 9.036], [5.119, 2.303, 11.859], [2.401, 1.882, 10.397], [9.26, 10.21, 12.339], [0.617, 8.298, 5.702], [5.634, 7.336, 8.383], [5.395, 3.814, 11.36], [6.863, 6.361, 8.832], [1.508, 8.558, 12.039], [8.092, 10.269, 7.778], [0.619, 5.64, 5.838], [5.049, 7.957, 9.766], [3.835, 1.949, 5.212], [0.667, 4.243, 6.668], [4.625, 6.351, 7.557], [8.202, 0.136, 6.184], [4.425, 3.103, 7.453], [7.179, 9.641, 5.372], [0.771, 4.534, 8.266], [8.822, 2.155, 8.412], [4.677, 1.736, 8.292], [5.76, 4.059, 9.767], [8.435, 2.931, 7.046], [2.979, 9.494, 9.337], [6.75, 4.336, 12.141], [2.455, 4.77, 11.247], [5.169, 0.745, 12.412], [1.352, 7.004, 6.298], [7.817, 1.752, 6.061], [5.42, 7.312, 5.21], [9.778, 3.491, 6.346], [0.771, 9.153, 10.584], [3.579, 0.453, 5.855], [8.603, 2.42, 11.893], [2.006, 3.444, 6.235], [3.977, 8.942, 10.509], [9.753, 10.49, 5.704], [1.272, 7.04, 7.931], [3.0, 8.125, 11.534], [5.799, 8.831, 5.777], [4.794, 10.128, 11.247], [2.869, 7.014, 5.749], [2.495, 1.182, 11.81], [7.788, 0.97, 8.827], [6.238, 1.427, 8.616], [0.658, 9.84, 6.2], [8.278, 4.399, 10.06], [2.009, 0.063, 5.645], [9.976, 6.618, 9.743], [0.725, 9.852, 7.809], [7.991, 0.363, 10.296], [4.339, 0.509, 13.78], [3.978, 0.544, 7.433], [3.627, 3.347, 6.058], [0.214, 5.744, 12.961], [1.31, 1.072, 9.507], [5.976, 8.555, 7.37], [4.214, 4.76, 5.459], [7.401, 4.099, 7.569], [1.621, 5.005, 12.64], [0.403, 7.301, 12.389], [3.824, 1.886, 9.633], [8.288, 4.009, 11.646], [0.791, 5.992, 9.076], [8.207, 0.812, 11.909], [4.043, 4.7, 11.608], [1.435, 9.979, 9.27], [9.436, 4.985, 12.276], [4.566, 9.791, 5.294], [4.319, 6.324, 5.954], [1.917, 3.397, 10.611], [2.014, 5.889, 10.172], [6.895, 4.387, 23.258], [9.482, 2.634, 24.356], [4.232, 9.636, 24.349], [2.86, 4.464, 19.373], [9.484, 9.633, 24.354], [8.336, 0.887, 24.782], [5.486, 6.135, 22.773], [2.764, 6.136, 22.969], [1.648, 4.387, 23.26], [5.446, 5.977, 20.737], [6.776, 4.355, 21.162], [0.358, 2.675, 20.676], [9.482, 6.132, 24.356], [5.526, 4.389, 24.733], [9.874, 8.212, 16.825], [1.473, 4.472, 21.121], [0.276, 7.889, 24.722], [3.67, 6.552, 20.138], [0.279, 2.872, 14.992], [1.649, 7.887, 23.253], [3.664, 9.262, 19.509], [8.334, 4.387, 24.784], [3.432, 0.667, 17.363], [0.275, 4.382, 24.73], [8.914, 6.415, 19.499], [1.741, 2.686, 19.187], [3.084, 7.461, 18.43], [2.846, 0.845, 19.276], [4.299, 1.018, 20.654], [6.898, 7.882, 23.254], [6.873, 8.557, 15.542], [2.761, 2.639, 22.972], [8.87, 9.281, 19.943], [6.766, 0.853, 21.081], [6.141, 5.458, 18.942], [0.237, 2.629, 22.774], [5.63, 2.675, 20.528], [8.016, 6.133, 22.962], [6.263, 7.869, 20.985], [5.483, 2.645, 22.773], [6.899, 0.887, 23.254], [2.761, 9.637, 22.961], [0.102, 9.765, 20.677], [5.525, 0.888, 24.721], [5.559, 5.725, 16.942], [5.372, 9.707, 20.556], [8.335, 7.879, 24.782], [10.396, 5.654, 14.566], [8.011, 2.638, 22.968], [3.085, 7.89, 24.78], [4.936, 8.251, 13.716], [4.232, 2.638, 24.359], [1.98, 8.622, 17.175], [1.646, 0.886, 23.255], [6.451, 9.96, 18.875], [3.085, 0.885, 24.78], [9.531, 1.194, 20.513], [0.234, 9.638, 22.769], [5.526, 7.887, 24.725], [8.021, 0.723, 19.285], [8.095, 4.647, 18.773], [3.085, 4.39, 24.79], [4.234, 6.137, 24.358], [0.152, 6.062, 20.485], [5.484, 9.632, 22.766], [3.427, 2.612, 15.575], [9.442, 4.047, 17.277], [5.746, 1.051, 16.271], [0.241, 6.132, 22.776], [4.241, 4.165, 20.787], [0.275, 0.882, 24.728], [8.008, 9.634, 22.972], [8.936, 8.249, 10.963], [0.32, 9.651, 17.15], [7.863, 8.078, 18.097], [1.436, 6.038, 18.974], [0.68, 0.084, 15.756], [4.605, 2.279, 16.796], [9.675, 4.12, 15.476], [1.893, 1.166, 13.894], [8.206, 3.74, 14.751], [5.918, 5.965, 14.886], [4.8, 7.663, 17.284], [1.037, 10.228, 18.897], [4.263, 2.698, 18.705], [1.526, 0.852, 21.129], [0.914, 7.914, 21.01], [9.215, 0.097, 17.711], [7.215, 2.637, 19.093], [5.68, 3.725, 16.697], [6.783, 0.552, 12.658], [4.473, 9.618, 15.806], [1.591, 9.469, 13.315], [7.589, 7.451, 12.802], [6.438, 7.52, 14.163], [9.61, 4.112, 20.111], [3.615, 5.421, 17.729], [7.591, 5.939, 17.12]]}, "structure_after_r2SCAN": {"cell_angstrom": [10.5, 10.5, 30.0], "elements": "Si O Si O O Si Si O Si O O O O Si O Si O O O O Si O Si O O Si Si Si O O O O Si O O Si O O O Si O O O Si O Si O O O O O O O Si Si O O O O O O O Si Si Si O Si O O Si O O Hf Hf Hf Hf Hf O O O Hf Hf O Hf Hf O O O O O O Hf O O O O O O Hf Hf O Hf O O O O O O Hf O O O Hf O Hf O Hf Hf O O O O O Hf O Hf O O O O O Hf Hf O Hf Hf O O O O O O O O Pm Mo Pm O O Mo Mo Pm O O O O O O O O O O O Pm O O Mo O O O", "tags": "11110010100100000000010111100001010100101010001010110011000111111111001122212222211122112112121211111212111212122212112122121212122112212111212211111111111111111111111111", "positions_angstrom": [[7.09, 4.742, 9.033], [5.193, 2.288, 11.853], [2.423, 1.915, 10.395], [9.352, 10.202, 12.277], [0.617, 8.298, 5.702], [5.634, 7.336, 8.383], [5.465, 3.804, 11.359], [6.863, 6.361, 8.832], [1.547, 8.628, 12.021], [8.092, 10.269, 7.778], [0.619, 5.64, 5.838], [5.054, 7.948, 9.761], [3.835, 1.949, 5.212], [0.667, 4.243, 6.668], [4.625, 6.351, 7.557], [8.202, 0.136, 6.184], [4.425, 3.103, 7.453], [7.179, 9.641, 5.372], [0.771, 4.534, 8.266], [8.822, 2.155, 8.412], [4.677, 1.736, 8.292], [5.804, 4.045, 9.765], [8.435, 2.931, 7.046], [3.021, 9.527, 9.315], [6.833, 4.316, 12.12], [2.536, 4.804, 11.213], [5.279, 0.722, 12.357], [1.352, 7.004, 6.298], [7.817, 1.752, 6.061], [5.42, 7.312, 5.21], [9.778, 3.491, 6.346], [0.824, 9.211, 10.553], [3.579, 0.453, 5.855], [8.668, 2.406, 11.798], [2.006, 3.444, 6.235], [4.008, 8.964, 10.487], [9.753, 10.49, 5.704], [1.272, 7.04, 7.931], [3.034, 8.164, 11.519], [5.799, 8.831, 5.777], [4.886, 10.134, 11.183], [2.869, 7.014, 5.749], [2.545, 1.183, 11.781], [7.788, 0.97, 8.827], [6.238, 1.427, 8.616], [0.658, 9.84, 6.2], [8.328, 4.417, 10.02], [2.009, 0.063, 5.645], [10.045, 6.608, 9.769], [0.725, 9.852, 7.809], [8.026, 0.319, 10.27], [4.479, 0.423, 13.734], [3.978, 0.544, 7.433], [3.627, 3.347, 6.058], [0.269, 5.815, 12.856], [1.351, 1.121, 9.464], [5.976, 8.555, 7.37], [4.214, 4.76, 5.459], [7.401, 4.099, 7.569], [1.712, 5.143, 12.579], [0.414, 7.383, 12.32], [3.85, 1.916, 9.639], [8.366, 4.004, 11.595], [0.838, 5.983, 9.076], [8.299, 0.801, 11.872], [4.112, 4.684, 11.613], [1.484, 10.028, 9.24], [9.54, 4.95, 12.218], [4.566, 9.791, 5.294], [4.319, 6.324, 5.954], [1.945, 3.428, 10.632], [2.126, 5.892, 10.096], [7.39, 4.285, 22.888], [9.978, 2.532, 23.986], [4.727, 9.534, 23.979], [3.341, 4.364, 19.025], [9.98, 9.531, 23.984], [8.831, 0.785, 24.412], [5.981, 6.033, 22.403], [3.259, 6.034, 22.598], [2.144, 4.285, 22.89], [5.892, 5.882, 20.378], [7.281, 4.27, 20.778], [0.832, 2.58, 20.306], [9.977, 6.03, 23.985], [6.021, 4.287, 24.362], [10.364, 8.02, 16.497], [1.967, 4.371, 20.751], [0.771, 7.787, 24.352], [4.116, 6.439, 19.782], [0.682, 2.909, 14.708], [2.144, 7.785, 22.882], [4.116, 9.149, 19.159], [8.829, 4.285, 24.414], [3.871, 0.596, 17.015], [0.77, 4.28, 24.36], [9.38, 6.351, 19.186], [2.215, 2.573, 18.827], [3.517, 7.343, 18.075], [3.291, 0.713, 18.916], [4.789, 0.918, 20.233], [7.393, 7.78, 22.884], [7.353, 8.512, 15.342], [3.257, 2.537, 22.602], [9.288, 9.16, 19.704], [7.24, 0.732, 20.709], [6.54, 5.28, 18.602], [0.732, 2.527, 22.404], [6.104, 2.577, 20.153], [8.511, 6.031, 22.592], [6.719, 7.758, 20.616], [5.978, 2.543, 22.403], [7.394, 0.785, 22.884], [3.256, 9.535, 22.591], [0.546, 9.65, 20.33], [6.02, 0.786, 24.351], [6.022, 5.685, 16.628], [5.848, 9.586, 20.172], [8.831, 7.777, 24.412], [10.478, 5.692, 14.469], [8.506, 2.536, 22.597], [3.58, 7.788, 24.409], [5.286, 8.293, 13.631], [4.727, 2.536, 23.988], [2.48, 8.554, 16.762], [2.141, 0.784, 22.884], [6.92, 9.788, 18.487], [3.58, 0.783, 24.41], [10.025, 1.101, 20.073], [0.729, 9.536, 22.398], [6.021, 7.785, 24.355], [8.471, 0.598, 18.919], [8.529, 4.58, 18.531], [3.58, 4.288, 24.419], [4.729, 6.035, 23.988], [0.627, 5.963, 20.133], [5.98, 9.53, 22.396], [3.769, 2.618, 15.325], [9.842, 3.9, 17.077], [6.191, 1.041, 15.958], [0.736, 6.03, 22.405], [4.718, 4.064, 20.454], [0.771, 0.78, 24.358], [8.503, 9.532, 22.602], [9.101, 8.371, 10.815], [0.8, 9.47, 16.817], [8.442, 8.018, 17.775], [1.879, 5.935, 18.598], [0.978, 0.118, 15.567], [5.04, 2.282, 16.45], [9.987, 4.039, 15.274], [2.237, 1.14, 13.898], [8.528, 3.542, 14.607], [6.375, 5.949, 14.585], [5.233, 7.591, 16.974], [1.49, 10.06, 18.551], [4.747, 2.668, 18.335], [2.0, 0.748, 20.765], [1.408, 7.816, 20.638], [9.605, -0.198, 17.428], [7.664, 2.514, 18.743], [6.111, 3.701, 16.262], [6.882, 0.539, 12.63], [5.037, 9.592, 15.671], [1.656, 9.527, 13.29], [7.838, 7.472, 12.485], [6.819, 7.543, 13.94], [10.075, 4.04, 19.834], [4.066, 5.348, 17.383], [8.037, 5.894, 16.864]]}, "notes_on_the_results": {"known_limit": "Where our DFT code holds a lanthanide's 4f shell in the core, it uses pslibrary's PAW files with an added f projector. That projector was set by agreement with VASP, so a repeat in VASP isn't wholly independent. "}, "run_times": ["melt and quench of 2 cells with the learned potential PET-MAD, 64 runs (170 atoms): 2,472 to 7,018 s each on 4 vCPUs (AMD EPYC, Intel Xeon).", "r²SCAN relaxation in our DFT code, 126 runs (170 atoms): 130 to 1,284 s each on 16 vCPUs (AMD EPYC, Intel Xeon).", "HSE06 single point in our DFT code, 4 runs (170 atoms): 498 to 1,972 s each on 16 vCPUs (AMD EPYC, Intel Xeon)."]}